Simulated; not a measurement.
{"formula": "SrCo2V2O8", "space_group": "I4_1cd", "property": "lattice thermal conductivity", "of": {"temperature_K": 300}, "method": {"name": "the phonons' Boltzmann equation with three-phonon, four-phonon and isotope scattering but none by spins, and wave-like tunnelling between branches, on forces from r²SCAN+U", "program": "The DFT code, phono3py 4.13 and FourPhonon 1.3, with our own scripts for the force constants", "known_error": "In our test of r²SCAN near 300 K on 44 crystals that are bonded in three dimensions, it lay typically 13% above single crystals' measured values and 50% above polycrystals', and one in ten was off by a factor of 2. None of those was a metal or a magnet, or held hydrogen."}, "notes": ["The crystal is taken as perfectly ordered, and any mixing of its elements on one kind of site, as in a solid solution, would usually lower the conductivity, and greatly if their masses differ widely.", "The conductivity is a mean over directions, for the perfect lattice as it is at 0 K, whether or not that survives to this temperature.", "The force constants were fitted to the forces in 36 randomly displaced supercells, with Born charges found by perturbation theory with PBEsol+U, on the crystal as relaxed in that, with a U of 3.32 eV on Co and 2.4 eV on V.", "The forces are those of the antiferromagnetic state that was calculated, at 0 K. Heat that the spins carry is left out, and so is their scattering of phonons. That scattering would lower the lattice's part, above all where the spins are disordered. In our test at 300 K, MnF₂, MnO and MnTe, and NiO and Fe₂O₃ with a U, came out at 0.7 to 1.4 times their measured conductivities, but Cr₂O₃ at 3.4 times.", "The strongest bonds set the cubic forces' share, which says little of a loosely held atom.", "The carriers' medians are weighted by the heat that each mode carries, and that of the free path needn't be the product of the other two. These medians follow whichever modes still carry the heat, so more scattering can raise them.", "Branches are counted from the lowest at each wavevector.", "The phonons' mesh has 90 wavevectors, and a listed mode's share of the heat is that of all its equivalent wavevectors together. The modes nearest Γ also stand for the longer waves that the mesh misses, so their shares, and those of the lowest frequencies, depend on the mesh.", "Tunnelling between branches is in the conductivity, and is left out of the shares of the heat and of the medians.", "An element's sites are numbered in the order in which the structure lists them.", "The heat capacity and the diffusivity too are the vibrations' alone.", "Wavevectors q are in the reciprocal axes of the conventional cell.", "The remaining notes are on the crystal's structure and ground state.", "In our tests on oxides, the gap in r²SCAN with a U missed measured ones by 0.5 eV on average, and was about as often too wide as too narrow.", "r²SCAN+U can choose the wrong magnetic order, or give one to a crystal that really has none."], "structure": {"cell": {"a": 12.256, "c": 8.457}, "sites": [["Sr", "8a", 0, 0, 0], ["Co", "16b", 0.1666, 0.1702, 0.2883], ["V", "16b", 0.0796, 0.2616, 0.9178], ["O", "16b", 0.0007, 0.173, 0.3197], ["O", "16b", 0.0035, 0.3554, 0.5076], ["O", "16b", 0.1559, 0.1831, 0.048], ["O", "16b", 0.1594, 0.332, 0.782]], "relaxed_in": "r²SCAN+U (U = 2.3 eV on Co and 1 eV on V)", "starting_structure": "a calculated one from the Materials Project"}, "values": {"conductivity_W_per_m_K": 1.7, "conductivity_by_axis_W_per_m_K": {"a": 1.5, "b": 1.5, "c": 2.0}, "isotopically_pure_conductivity_W_per_m_K": 1.7, "conductivity_in_100_nm_grains_W_per_m_K": 1.5, "conductivity_by_axis_within_one_100_nm_grain_W_per_m_K": {"a": 1.4, "b": 1.4, "c": 1.8}, "frequency_below_which_heat_is_carried_in_100_nm_grains_cm-1": {"50%": 51, "90%": 266}, "percent_of_heat_by_the_lowest_three_branches_in_100_nm_grains": 61, "lattice_thermal_diffusivity_mm2_per_s": 0.66, "isochoric_heat_capacity_MJ_per_m3_K": 2.57, "heat_carriers": {"median_free_path_nm": 13, "median_speed_km_per_s": 2.7, "median_lifetime_ps": 5.3, "percent_of_heat_capacity_that_carries_half_the_heat": 0.36}, "frequency_below_which_heat_is_carried_cm-1": {"50%": 44, "90%": 234}, "percent_of_heat_by_frequency_cm-1": {"0 to 50": 51, "50 to 100": 24, "100 to 150": 9, "150 to 200": 4, "200 to 250": 3, "250 to 300": 3, "300 to 350": 3, "over 350": 4}, "percent_of_heat_by_branch": {"1": 26, "2": 26, "3": 16, "4": 2, "5": 1, "6": 1, "7 to 156": 29}, "modes_that_carry_the_most_heat": [{"branch": 1, "at": "q = (1/3, 0, 0)", "equivalent_wavevectors": 4, "frequency_cm-1": 28, "speed_km_per_s": 3.0, "lifetime_ps": 15, "percent_of_heat": 7.6}, {"branch": 2, "at": "q = (1/3, 0, 1/5)", "equivalent_wavevectors": 8, "frequency_cm-1": 37, "speed_km_per_s": 3.0, "lifetime_ps": 9.8, "percent_of_heat": 7.6}, {"branch": 3, "at": "q = (0, 0, 1/5)", "equivalent_wavevectors": 2, "frequency_cm-1": 43, "speed_km_per_s": 4.9, "lifetime_ps": 13, "percent_of_heat": 7.2}, {"branch": 1, "at": "q = (1/3, 0, 1/5)", "equivalent_wavevectors": 8, "frequency_cm-1": 36, "speed_km_per_s": 2.8, "lifetime_ps": 9.5, "percent_of_heat": 6.4}, {"branch": 3, "at": "q = (1/3, 0, 0)", "equivalent_wavevectors": 4, "frequency_cm-1": 50, "speed_km_per_s": 4.6, "lifetime_ps": 5.3, "percent_of_heat": 6.2}, {"branch": 2, "at": "q = (1/3, 0, 0)", "equivalent_wavevectors": 4, "frequency_cm-1": 29, "speed_km_per_s": 3.0, "lifetime_ps": 12, "percent_of_heat": 5.9}, {"branch": 2, "at": "q = (0, 0, 1/5)", "equivalent_wavevectors": 2, "frequency_cm-1": 25, "speed_km_per_s": 3.1, "lifetime_ps": 17, "percent_of_heat": 3.7}, {"branch": 1, "at": "q = (0, 0, 1/5)", "equivalent_wavevectors": 2, "frequency_cm-1": 25, "speed_km_per_s": 3.1, "lifetime_ps": 17, "percent_of_heat": 3.7}], "heat_capacity_weighted_anharmonic_linewidth_percent_of_frequency": 3.2, "cubic_forces_at_classical_thermal_displacements_percent_of_harmonic": 15, "four_phonon_percent_of_heat_carrying_phonons_scattering": 10, "tunnelling_percent_of_conductivity": 39}, "ground_state": {"method": "r²SCAN+U", "program": "dft", "energy_above_hull_meV_per_atom": 0, "magnetic_order": "antiferromagnetic"}, "notes_on_the_results": {"notes": ["The conductivity would be 7% higher without four-phonon scattering, and 1% higher in the relaxation-time approximation.", "Our own correction for the longest sound waves, which phono3py's mesh samples poorly, gives 13% of the conductivity.", "The grains' walls are taken to scatter every phonon. The conductivity in grains includes 0.67 W/(m K) of tunnelling, which was calculated again with the walls' scattering added to the modes' widths. The values by axis within one grain include tunnelling.", "Tunnelling isn't calculated again for the mean values without four-phonon scattering and with one isotope of each element, but is held at 0.67 W/(m K).", "By the fitted force constants, the lowest optical mode at Γ is 57 cm⁻¹, with 44% of its kinetic energy on O (15% on O3 and 11% on O4), 30% on V and 19% on Co; and the lowest mode of the waves that double the cell, at q = (1/2, 1/2, 0), is 48 cm⁻¹, with 56% of its kinetic energy on Sr, 19% on O, 14% on V and 11% on Co. A mode can be low because its atoms are heavy, so these shares needn't show which atom is held most loosely.", "A separate calculation of its harmonic spectrum, by frozen waves, found no imaginary mode at its own wavevectors."]}, "run_times": {"this_property": ["Drawing of randomly displaced supercells: 5 s on 4 vCPUs (AMD EPYC).", "r²SCAN+U single point, 40 runs (spin-polarised): from 86 s (156 atoms, 2 k-points) to 18 min (260 atoms, 2 k-points) on 16 vCPUs, summing to 3.9 h.", "PBEsol+U single point, 3 runs (52 atoms, spin-polarised): from 29 s (3×3×3 k-mesh) to 2.5 min (81 k-points) on 16 vCPUs (Intel Xeon), summing to 3.8 min.", "PBEsol+U search for the lowest filling of the orbitals (52 atoms, 2×2×2 k-mesh, spin-polarised, light settings): 6.3 min on 16 vCPUs (Intel Xeon).", "PBEsol+U relaxation (52 atoms, 3×3×3 k-mesh, spin-polarised, 6 steps): 83 s on 16 vCPUs (Intel Xeon).", "PBEsol+U single point with band energies, 2 runs (52 atoms, 81 k-points, spin-polarised): 85 s (bands at 4 k-points) and 3.0 min (bands at 32 k-points) on 16 vCPUs (Intel Xeon).", "PBEsol+U DFPT permittivity and Born charges with their ground state (52 atoms, 32 k-points, 64-point k-mesh for the field's response in a reduced basis, spin-polarised): 25 min on 32 vCPUs (Intel Xeon).", "phono3py and FourPhonon, phonon Boltzmann transport with three-phonon scattering and randomly sampled four-phonon processes, after a fit of force constants to given forces (52 atoms, 90 three-phonon q-points): 9.2 min on 16 vCPUs (Intel Xeon).", "Together these used 83 vCPU-hours."]}}